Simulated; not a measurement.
{"formula": "SbTeCl", "space_group": "P6_3mc", "property": "band gap", "method": {"name": "HSE06, without phonons or spin–orbit coupling, but for the values that name the coupling", "program": "dft", "known_error": "In our tests on 150 semiconductors to which it gave 1 to 4 eV, HSE06 missed the measured gap by 0.3 eV on average, and was up to about 1 eV too narrow in ionic ones."}, "notes": ["The change that spin–orbit coupling makes to the gap is from HSE06 made self-consistent with it.", "In our tests on 16 gaps under 4 eV, HSE06 with the coupling was 0.2 eV narrower than measured on average, and it can be 1 eV narrower in an ionic crystal."], "structure": {"cell": {"a": 4.148, "c": 12.564}, "sites": [["Sb", "2b", "1/3", "2/3", 0], ["Te", "2b", "1/3", "2/3", 0.3634], ["Cl", "2a", 0, 0, 0.1337]], "relaxed_in": "r²SCAN+rVV10", "starting_structure": "a calculated one from the Alexandria database"}, "values": {"band_gap_eV": 1.47, "gap_type": "direct", "valence_top_at": "Γ", "conduction_bottom_at": "Γ", "least_direct_gap_eV": 1.47, "band_gap_with_spin_orbit_eV": 1.17, "gap_type_with_spin_orbit": "indirect", "least_direct_gap_with_spin_orbit_eV": 1.22}, "ground_state": {"method": "r²SCAN+rVV10", "program": "dft", "energy_above_hull_meV_per_atom": 4, "band_gap_eV": 1.15, "band_gap_with_spin_orbit_eV": 0.91, "magnetic_order": "none"}, "run_times": {"this_property": ["HSE06 single point with band energies, 2 runs (6 atoms): 10 s (32 k-points, bands at 1 k-point) and 61 s (147 k-points, bands at 2 k-points) on 16 vCPUs (Intel Xeon).", "HSE06+SOC single point with band energies (6 atoms, 32 k-points, bands at 1 k-point): 2.2 min on 16 vCPUs (Intel Xeon).", "Together these used 54 vCPU-minutes."]}}